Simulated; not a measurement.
{"formula": "C20H14CuN10O14S4", "space_group": "P-1", "property": "magnetic ground state among collinear orders", "method": {"name": "r²SCAN+rVV10", "program": "dft", "known_error": "On insulators without a U in our tests, it told rightly whether a magnet has a net moment or is an antiferromagnet in 124 of 135, missed measured ordered moments by 0.4 μB on average, and gave an order to 9 of 22 that really have none. Its competing phases and elements may have used any of our builds. Put on one zero, their energies agreed within 0.13 meV per atom in nine of ten, but about one magnetic run in fifty ended in another state."}, "notes": ["The moments are spins alone, and a site's is that within a sphere whose radius is about 0.4 of its atom's shortest bond.", "A label such as O2 counts that element's sites, in the structure's order.", "Without a U, the gap in r²SCAN+rVV10 of a compound with moments on an open d shell can be several times too narrow."], "caution": "Some of these results are doubtful; see the notes after them.", "values": {"magnetic_order": "ferromagnetic", "kind_of_order_is_decided_in_this_method": false, "net_moment_μB_per_formula_unit": 1.0, "magnetisation_T": 0.016, "site_moments_μB": {"Cu": 0.67, "O2": 0.05, "N2": 0.04}}, "structure": {"cell": {"a": 8.895, "b": 9.128, "c": 10.327, "alpha": 65.23, "beta": 86.98, "gamma": 69.23}, "sites": [["Cu", "1a", 0, 0, 0], ["C", "2i", 0.0784, 0.3475, 0.7252], ["C", "2i", 0.0987, 0.1851, 0.7211], ["C", "2i", 0.1449, 0.463, 0.6315], ["C", "2i", 0.2007, 0.071, 0.2329], ["C", "2i", 0.1969, 0.1555, 0.6121], ["C", "2i", 0.2336, 0.424, 0.5287], ["C", "2i", 0.2623, 0.2689, 0.5186], ["C", "2i", 0.2912, 0.9668, 0.1568], ["C", "2i", 0.4508, 0.4502, 0.0488], ["C", "2i", 0.4829, 0.7724, 0.0737], ["O", "2i", 0.0544, 0.7023, 0.0697], ["O", "2i", 0.0405, 0.0748, 0.8001], ["O", "2i", 0.0702, 0.4411, 0.2046], ["O", "2i", 0.1338, 0.9296, 0.6157], ["O", "2i", 0.3131, 0.6558, 0.4652], ["O", "2i", 0.3436, 0.5324, 0.3204], ["O", "2i", 0.3823, 0.9162, 0.5952], ["N", "2i", 0.0213, 0.5956, 0.1769], ["N", "2i", 0.2295, 0.9388, 0.0609], ["N", "2i", 0.2398, 0.9876, 0.6076], ["N", "2i", 0.302, 0.5457, 0.4317], ["N", "2i", 0.3365, 0.83, 0.0118], ["H", "2i", 0.0874, 0.1688, 0.1695], ["H", "2i", 0.127, 0.5828, 0.6388], ["H", "2i", 0.1727, -0.0143, 0.3345], ["H", "2i", 0.2728, 0.1347, 0.2544], ["H", "2i", 0.3399, 0.2364, 0.4426], ["H", "2i", 0.3507, 0.5333, 0.0813], ["H", "2i", 0.4749, 0.6607, 0.8561], ["S", "2i", 0.3497, 0.3764, 0.9541], ["S", "2i", 0.4966, 0.8555, 0.1935]], "relaxed_in": "r²SCAN+rVV10", "starting_structure": "a measured one from the Crystallography Open Database"}, "ground_state": {"method": "r²SCAN+rVV10", "program": "dft", "energy_above_hull_meV_per_atom": 548}, "notes_on_the_results": {"notes": ["The crystal's relaxation moved far from the starting structure.", "Its volume ends 8% smaller than in the measured structure from which it began. The calculation leaves out thermal and zero-point expansion.", "The magnetic order is undecided, since the lowest states are too close to rank with confidence. One of them has opposed spins and no net moment, and the values are for another. The spins lie 8.9 Å or more apart and hardly couple, so they would be paramagnetic at all but the lowest temperatures.", "This is the lowest state found from nine collinear starts. With the full k-points, and relaxed only where that promised a gain, the best other state, in which the share of Cu–Cu pairs that are opposed is none at 8.89 Å, none at 9.13 Å and all at 10.33 Å, lies within 0.1 meV per Cu of it."]}}